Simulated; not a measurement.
{"formula": "RhP3", "space_group": "Im-3", "property": "surface energy and work function", "of": {"face": "(2 1 1)", "terminations": ["half a plane of Rh, with P at 0.25 Å beneath it as cut", "half a plane of Rh, with P at 0.25 Å beneath it as cut"]}, "method": {"name": "r²SCAN on a slab", "program": "dft", "known_error": "In our r²SCAN tests, work functions were 0.2 eV too low on average and up to 0.7 (37 faces of 16 crystals), and five elements' mean surface energies within 21% of measurement; compounds' are untested."}, "notes": ["The surface stress is rough: in our test on one face of a metal, it went from 0.8 to 1.9 N/m with the mesh and the thickness.", "The cut leaves half of one plane on each side, and a face that ends in a whole plane can have very different values.", "The cut breaks 12.7 Rh–P (2.35 Å) and 2.5 P–P (2.33 Å) bonds per nm², for the two new faces together.", "The slab's two sides end in the same planes, but their atoms may lie differently, so its energy and stress are their means, and any pair of numbers has one for each.", "The slab is bare and stoichiometric. A learned potential (PET-OMat) chose its cut and starting positions, from which r²SCAN relaxed it, with its middle held. A reconstruction may have been missed, and no other thickness was tried."], "caution": "The crystal's structure or ground state is in some doubt; see the notes after the results.", "structure": {"cell": {"a": 8.026}, "sites": [["Rh", "8c", 0.25, 0.25, 0.25], ["P", "24g", 0, 0.1396, 0.355]], "relaxed_in": "r²SCAN", "starting_structure": "a calculated one from the Materials Project", "slab": {"atoms": 64, "thickness_A": 13.1, "surface_cell": {"a": 6.95, "b": 11.35, "gamma": 90.0}}}, "values": {"mean_surface_energy_J_per_m2": 1.62, "work_function_eV": [4.69, 4.65], "mean_tensile_surface_stress_averaged_over_directions_N_per_m": 0.4, "outer_atoms_move_out_from_slab_middle_A": [{"Rh": -0.28}, {"Rh": -0.18}]}, "ground_state": {"method": "r²SCAN", "program": "dft", "energy_above_hull_meV_per_atom": 0, "magnetic_order": "none"}, "notes_on_the_results": {"notes": ["Another cut of this face gives 1.64 J/m², as the mean of its two sides.", "The remaining notes are on the crystal's structure and ground state.", "The ground state's bands, in r²SCAN, touch or overlap only slightly, and that functional can close a real gap."]}, "run_times": {"this_property": ["The learned potential PET-OMat, first guess at the structure, which DFT may not use (16 atoms): 11 s on 4 vCPUs (AMD EPYC).", "The learned potential PET-OMat, screening and relaxations of candidate slabs, 3 runs (at most 112 atoms): from 69 s (1 face) to 2.9 min (9 faces) on 16 vCPUs (AMD EPYC), summing to 5.9 min.", "r²SCAN relaxation in a fixed cell, 6 runs (cell with vacuum): from 33 s (48 atoms, 25 k-points, 5 steps) to 4.0 min (64 atoms, 24 k-points, 10 steps) on 16 vCPUs (AMD EPYC), summing to 12 min.", "r²SCAN single point, 9 runs: from 32 s (48 atoms, 49 k-points, cell with vacuum) to 2.5 min (64 atoms, 40 k-points, cell with vacuum) on 16 vCPUs (AMD EPYC), summing to 13 min.", "Together these used 8.3 vCPU-hours.", "These runs were for 6 cuts of its faces together."]}}